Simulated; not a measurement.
{"formula": "Sr2Ca5Al2", "space_group": "Cmce", "property": "electric field gradients and quadrupole couplings", "method": {"name": "r²SCAN", "program": "dft", "known_error": "In our tests on 74 crystals, 83 quadrupole couplings of various elements lay typically 10% from the measured ones, and within 25% four times in five, though small ones can be far off."}, "notes": ["The gradients are for atoms at rest. Vzz is the tensor's principal value of largest size. A coupling is the size of eQVzz/h, for the isotope's tabulated quadrupole moment Q (Stone, IAEA, INDC(NDS)-0833, 2021). A site's number counts its element's sites in the structure's order."], "caution": "Some of these results are doubtful; see the notes after them.", "values": {"sites": {"Sr": {"Vzz_1e21_V_per_m2": -1.04, "asymmetry": 0.37, "isotope": "87Sr", "quadrupole_coupling_size_MHz": 7.64, "highest_NQR_line_MHz": 1.26}, "Ca1": {"Vzz_1e21_V_per_m2": 3.35, "asymmetry": 0.02, "isotope": "43Ca", "quadrupole_coupling_size_MHz": 3.3, "highest_NQR_line_MHz": 0.707}, "Ca2": {"Vzz_1e21_V_per_m2": -1.44, "asymmetry": 0.62, "isotope": "43Ca", "quadrupole_coupling_size_MHz": 1.42, "highest_NQR_line_MHz": 0.292}, "Al": {"Vzz_1e21_V_per_m2": -1.86, "asymmetry": 0.76, "Vzz_axis": "towards a neighbouring Al", "isotope": "27Al", "quadrupole_coupling_size_MHz": 6.61, "highest_NQR_line_MHz": 1.82}}}, "structure": {"cell": {"a": 21.439, "b": 8.254, "c": 8.239}, "sites": [["Sr", "8d", 0.2341, 0, 0], ["Ca", "4a", 0, 0, 0], ["Ca", "16g", 0.0988, 0.1792, 0.3207], ["Al", "8f", 0, 0.1124, 0.6123]], "relaxed_in": "r²SCAN", "starting_structure": "a calculated one from the Alexandria database"}, "ground_state": {"method": "r²SCAN", "program": "dft", "energy_above_hull_meV_per_atom": 71, "magnetic_order": "none"}, "notes_on_the_results": {"notes": ["By Löwdin's projections, Al's p orbital along the axis of Vzz holds 0.92 electrons, and the two across it 0.97 each on average. These counts move charge from anions to cations, so they compare only between sites with like neighbours, and to about 0.03 electron. In our tests an imbalance of under 0.2 electron followed the gradient poorly.", "At Sr, Ca1 and Ca2, a coarser mesh of k-points may change the gradient by up to a quarter, or by 0.04 × 10²¹ V/m² where it is small."]}, "run_times": {"this_property": ["r²SCAN single point with electric field gradients, 2 runs (18 atoms): 17 s (120 k-points) and 36 s (256 k-points) on 16 vCPUs (Intel Xeon).", "r²SCAN single point (18 atoms, 120 k-points): 22 s on 16 vCPUs (Intel Xeon).", "Together these used 20 vCPU-minutes."]}}